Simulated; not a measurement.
{"formula": "Gd5Si3", "space_group": "P6_3/mcm", "property": "relaxed structure and ground state", "method": {"name": "vdW-DF2", "program": "VASP 6.6.1", "in_general": "The crystal is relaxed with density functional theory in VASP, a plane-wave PAW code, using vdW-DF2, a nonlocal van der Waals functional, with spin. DFT starts from a learned potential's guess (PET-MAD or PET-OMat) where that lies near the starting structure, and from the starting structure too where the guess goes far. A few collinear magnetic orders are tried wherever a moment survives, and the relaxation keeps the starting symmetry unless such an order lowers it. All this is at 0 K, for perfectly ordered crystals, without zero-point energy, spin–orbit coupling or a Hubbard U. VASP gives the energies, forces and stresses, and our own optimiser moves the atoms and the cell, with the stress corrected for the finite cutoff."}, "values": {"volume_Å3_per_atom": 27.31, "density_g_per_cm3": 6.62, "formation_energy_eV_per_atom": -0.546, "band_gap_eV": 0.0, "magnetic_order": "ferromagnetic", "net_spin_moment_μB_per_formula_unit": 36.09, "largest_atomic_spin_moment_μB": 7.07}, "structure": {"cell": {"a": 8.701, "c": 6.663}, "sites": [["Gd", "4d", "1/3", "2/3", 0], ["Gd", "6g", 0.2457, 0, 0.25], ["Si", "6g", 0.6077, 0, 0.25]], "relaxed_in": "vdW-DF2", "starting_structure": "a measured one from the Crystallography Open Database", "before_relaxation": {"space_group": "P6_3/mcm", "cell": {"a": 8.513, "c": 6.421}, "sites": [["Gd", "4d", "1/3", "2/3", 0], ["Gd", "6g", 0.2424, 0, 0.25], ["Si", "6g", 0.6044, 0, 0.25]]}}, "measured": ["Measured at an unlisted temperature: a = 8.513 Å and c = 6.421 Å (Journal of Solid State Chemistry 177, 415, 2004; COD 1533596). The relaxed volume is 8.4% larger. In the measured cell, the relaxed fractional coordinates put every atom within 0.03 Å of its measured place."], "notes_on_the_results": {"notes": ["Relaxed Gd₅Si₃: space group P6_3/mcm, 16 atoms in the primitive cell, 27.31 Å³ per atom, 6.62 g/cm³", "Neighbours: Gd1 has 6 Si at 3.16 Å and 8 Gd (2 at 3.33 and 6 at 3.74 Å). Gd2 has 5 Si (2 at 2.99, 1 at 3.15 and 2 at 3.57 Å) and 6 Gd (2 at 3.70 and 4 at 3.74 Å). Si has 9 Gd (7 at 2.99 to 3.16 and 2 at 3.57 Å). The shortest Si–Si distance is 3.82 Å.", "Formation energy: −0.546 eV per atom, from hcp Gd (space group P6_3/mmc, antiferromagnetic in vdW-DF2, unlike the real metal) and Si (space group Fd-3m).", "Magnetism: ferromagnetic, with a net moment of 36.09 μB per formula unit (μ₀M = 1.925 T). The moments within atomic spheres, whose radii are about 0.4 of each atom's shortest bond and so grow with it, are Gd1 7.07, Gd2 7.00, Si −0.09 μB.", "This is the lowest state found from nine collinear starts (one more did not converge). On the structure relaxed from parallel spins, rougher runs with fewer k-points give the states these energies in meV per Gd, by the share of pairs that are opposed: parallel, 0; none of Gd1–Gd1 at 3.33 Å, 2/3 of Gd2–Gd2 at 3.70 Å, 1/3 of Gd1–Gd2 at 3.74 Å and 2/3 of Gd2–Gd2 at 3.96 Å, +10.9; all of Gd1–Gd1 at 3.33 Å, none of Gd2–Gd2 at 3.70 Å, half of Gd1–Gd2 at 3.74 Å and none of Gd2–Gd2 at 3.96 Å, +11.2. With each relaxed and with the full k-points, the best other state lies 9.5 meV per Gd higher. The list leaves out further states, from +15.0 up.", "Band gap (vdW-DF2): none, so it is a metal. The density of states at the Fermi level, averaged over about 0.1 eV, is 0.74 per eV per atom. Its spin polarisation is 2%, in favour of the majority spin."]}, "run_times": {"this_calculation": ["VASP, vdW-DF2 single point, 13 runs (spin-polarised): from 3.8 min (16 atoms, 3×3×3 k-mesh, light settings) to 2.6 h (32 atoms, 48 k-points, light settings) on 32 vCPUs, summing to 5.8 h.", "The learned potential PET-OMat, finite-difference Hessian to precondition DFT's relaxation, 2 runs (16 atoms): 10 to 13 s each on 4 vCPUs (AMD EPYC).", "VASP, vdW-DF2 relaxation, 2 runs (16 atoms, 80 k-points, spin-polarised): 46 min (8 steps) and 83 min (7 steps) on 32 vCPUs.", "VASP, vdW-DF2 single point, unfinished (32 atoms, 48 k-points, spin-polarised, light settings): 10 h on 32 vCPUs (Intel Xeon).", "VASP, vdW-DF2 single point with band energies (16 atoms, 150 k-points, bands at 35 k-points, spin-polarised): 14 min on 32 vCPUs (AMD EPYC).", "Together these used 581 vCPU-hours."]}}